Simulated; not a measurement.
{"property": "XPS core-level shifts at a defect", "host": "zinc-blende ZnSe", "formula": "ZnSe", "space_group": "F-43m", "defect": "Ag on a site of Zn", "symbol": "Ag_Zn(-1)", "charge": -1, "series": ["Core-level shifts of the host's atoms around a guest on a site of Zn in zinc-blende ZnSe"], "method": "Every value is calculated by DFT, and not measured, in the plane-wave PAW program VASP 6.6.1. The cell has 216 sites, on a lattice from r²SCAN in our DFT code, with one mean-value k-point, a cutoff of 320 eV, a finer grid for the density than usual and the PAW files Ag, Se_GW and Zn. The start is the lowest state of this charge in an earlier search of many sites, shapes and spins, in r²SCAN and HSE06. Its relaxation is in the meta-GGA r²SCAN, as a closed shell. That state's bonds, charges and core levels are used to choose at most three atoms, within 5.5 Å of the defect. On that structure, r²SCAN, the screened hybrid HSE06 and the GGA PBEsol give each one's binding energy as the difference of two total energies (ΔSCF), without and with a whole core hole. Its electron leaves the cell, the valence electrons relax, and the atoms and the other core electrons are held. The hole has no spin, and there is no spin–orbit coupling. Such an energy holds a constant of the PAW file, so only its shift is given, from a reference in the same supercell. Our own code aligns each cell with the perfect one by its far atoms' core levels, and takes out the potential of a charged defect's images, as Kumagai and Oba's point charges (Phys. Rev. B 89, 195205) in the crystal's calculated static permittivity. Bader charges are from critic2, with the smooth valence density summed in the whole density's basins, so they can differ from all-electron ones. The warm-ups start from neutral atoms' density, which in a charged cell draws a harmless warning from VASP's mixer (BRMIX).", "definitions": "A positive shift is to a higher binding energy. It's that between two peaks of one sample, with one Fermi level, in the limit of few defects. A defect that moves the Fermi level also moves all the peaks together, which isn't counted. A charged defect's own potential is counted, with no screening by free carriers or by a nearby defect of the other sign. The initial-state part is from the Kohn–Sham core level in the ground state, and the screening part is the rest, which is negative where the electrons screen the hole better than at the reference. The final state is the one that an SCF with a closed shell reached, and there are no satellites, widths or intensities. Few atoms lie beside a dilute defect, so a shift doesn't show that its peak could be seen. A small v is a vacancy.", "lab_check": "This method missed its lab check, whose mark was a mean miss of 25%. On 36 shifts of a host's atom with one or two known bonds changed, r²SCAN's mean miss was 0.63 eV, or 56% of the measured shifts' mean size (59% in HSE06 and 52% in PBEsol). Of the 34 that were measured at 0.3 eV or more, it gave 33 the right sign and 1 almost no shift, but it gave the smaller shift of Si–H in silicon the wrong sign. All are lines of O, C, Si, Ge or As, so no metal's line was checked, and none was measured at a lone defect in a bulk crystal. They are of the same bond at a surface, at an interface or in a film, where its strain, screening and charge differ. Our shift was too large in 13 of the 14 where our defect was charged (mostly O–H), and too small in 15 of the 22 where it was neutral. On 6 shifts between two forms of a guest, mostly in heavily doped or implanted samples, r²SCAN's mean miss was 2.55 eV (89%), with every sign right. Most of that miss is from two shifts in SiO₂ between forms of opposite charge, which it made about 2.5 times too large.", "known_error": "In our tests in r²SCAN, a cell about twice as large moved 35 shifts at 16 charged defects by a mean 0.02 eV (1.5% of their mean size) and at most 0.08, and 12 shifts at 6 neutral ones by a mean 0.04 eV (6%) and at most 0.15, at a deep defect in silicon. A cutoff of 600 eV with harder PAW files for the light elements moved 20 shifts by a mean 0.01 eV (0.7%). Like atoms' core levels in the perfect cells differ by up to 0.04 eV, and mostly by under 0.01, so a shift of under 0.1 eV means little. Searching 47 defects again, with three times the random moves, found a state that was over 0.1 eV lower at 5 of their 154 stable charges (3%), all in oxides.", "notes": ["Ag's own line isn't given, as this defect is the reference for Ag's other forms in this crystal."], "lines": [{"line": "Se 3d", "atom": "Se5", "which": "the Se whose bonds the defect changes most, or one of several such, which is on or near a site of its own, 2.6 Å from the nearest part of the defect", "neighbours_in_r²SCAN": "3 Zn at 2.40 Å and 1 Ag at 2.59 Å", "Bader_charge_in_r²SCAN_e": -0.76, "against": "the line of Se in the perfect crystal", "shift_eV": {"r²SCAN": -0.73, "HSE06": -0.75, "PBEsol": -0.67}, "agreement_between_methods": "The three methods agree on the sign. They span 0.08 eV, or 11% of their mean size.", "parts_in_r²SCAN_eV": {"initial_state": -0.73, "screening": 0.0}, "alignment_and_images_included_in_r²SCAN_eV": -0.22, "reference_sites_in_r²SCAN": [{"neighbours": "4 Zn at 2.45 Å", "Bader_charge_e": -0.8}]}, {"line": "Zn 2p", "atom": "Zn13", "which": "of the Zn at and around the defect, the one with the largest initial-state shift, which is on or near a site of its own, 4.0 Å from the nearest part of the defect", "neighbours_in_r²SCAN": "4 Se at 2.40 to 2.47 Å", "Bader_charge_in_r²SCAN_e": 0.8, "against": "the line of Zn in the perfect crystal", "shift_eV": {"r²SCAN": -0.41, "HSE06": -0.42, "PBEsol": -0.39}, "agreement_between_methods": "The three methods agree on the sign. They span 0.03 eV, or 7% of their mean size.", "parts_in_r²SCAN_eV": {"initial_state": -0.4, "screening": -0.01}, "alignment_and_images_included_in_r²SCAN_eV": -0.22, "reference_sites_in_r²SCAN": [{"neighbours": "4 Se at 2.45 Å", "Bader_charge_e": 0.8}]}], "structure_in_r²SCAN": {"shape": "One Ag lies on a 4-fold site of Zn, with 4 Se at 2.59 Å.", "largest_force_eV_per_Å": 0.02, "triplet_above_the_closed_shell_at_this_structure_and_k_point_eV": 2.24, "nearest_and_most_shifted_atoms": {"columns": "atom, x, y and z (Å from the defect's middle), Bader charge (e), and initial-state shift (eV; Se 3d and Zn 2p) from its own site in the perfect crystal, or for one of the defect's own atoms from its reference", "rows": ["Ag1 0.000 0.000 0.000 +0.27 –", "Se2 -1.493 -1.494 1.494 -0.76 -0.72", "Se3 1.499 -1.490 -1.496 -0.76 -0.72", "Se4 1.498 1.497 1.492 -0.76 -0.73", "Se5 -1.493 1.497 -1.498 -0.76 -0.73", "Zn6 -2.837 -2.839 0.025 +0.80 -0.40", "Zn7 -0.024 -2.838 2.839 +0.80 -0.40", "Zn8 -2.839 -0.025 2.838 +0.80 -0.40", "Zn9 0.033 -2.836 -2.842 +0.80 -0.40", "Zn10 2.843 -2.838 -0.031 +0.80 -0.40", "Zn11 -2.837 2.844 -0.031 +0.80 -0.40", "Zn12 0.032 2.843 2.838 +0.80 -0.40", "Zn13 2.844 0.031 2.837 +0.80 -0.40", "Zn14 -2.839 0.029 -2.844 +0.80 -0.40", "Zn15 2.844 2.842 0.025 +0.80 -0.40", "Zn16 -0.026 2.843 -2.843 +0.80 -0.40"]}, "primitive_cell_Å": ["2.8333 -2.8333 0.0000", "-2.8333 0.0000 -2.8333", "2.8333 2.8333 0.0000"], "supercell_matrix": [[-3, 0, 3], [-3, 0, -3], [-3, -6, -3]], "nearest_image_Å": 17}, "run_times": ["r²SCAN relaxation in VASP, with core levels and a triplet's single point (216 atoms): 2,279 s on 16 vCPUs (AMD EPYC).", "r²SCAN relaxation of the perfect cell in VASP, with core levels (216 atoms): 1,270 s on 16 vCPUs (AMD EPYC).", "r²SCAN single point in VASP, and its Bader charges in critic2, 2 runs (216 atoms): 962 to 1,426 s each on 16 vCPUs (AMD EPYC).", "r²SCAN single points without a core hole and with each, in VASP, from a semilocal warm-up, 3 runs (216 atoms): 1,303 to 2,744 s each on 16 vCPUs (Intel Xeon).", "HSE06 single point without a core hole, in VASP, from a semilocal warm-up, 2 runs (216 atoms): 5,668 to 6,090 s each on 16 vCPUs (AMD EPYC, Intel Xeon).", "HSE06 single point with a core hole, in VASP, from a semilocal warm-up, 4 runs (216 atoms): 6,546 to 8,726 s each on 16 vCPUs (AMD EPYC, Intel Xeon).", "PBEsol single points without a core hole and with each, in VASP, from a semilocal warm-up, 3 runs (216 atoms): 960 to 1,380 s each on 16 vCPUs (AMD EPYC, Intel Xeon).", "PBEsol single point without a core hole, in VASP, from a semilocal warm-up (216 atoms): 450 s on 16 vCPUs (AMD EPYC)."]}